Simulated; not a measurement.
{"formula": "K3Bi3ZrS8", "space_group": "R-3m", "property": "band gap", "method": {"name": "HSE06, without phonons or spin–orbit coupling, but for the values that name the coupling", "program": "dft", "known_error": "In our tests on 56 compounds of Tl, Pb or Bi, HSE06 without spin–orbit coupling missed the measured gap by 0.5 eV on average, and was usually too wide."}, "notes": ["The change that spin–orbit coupling makes to the gap is from HSE06 made self-consistent with it.", "In our tests on 16 gaps under 4 eV, HSE06 with the coupling was 0.2 eV narrower than measured on average, and it can be 1 eV narrower in an ionic crystal.", "Coordinates of k are in the reciprocal axes of the conventional cell."], "values": {"band_gap_eV": 2.52, "gap_type": "indirect", "valence_top_at": "zone-boundary point k = (0.5, 0, 0.5)", "conduction_bottom_at": "zone-boundary point k = (0, 0, 1.5)", "least_direct_gap_eV": 2.83, "least_direct_gap_at": "zone-boundary point k = (0.5, 0, 0.5)", "band_gap_with_spin_orbit_eV": 1.92, "least_direct_gap_with_spin_orbit_eV": 2.27}, "structure": {"cell": {"a": 8.024, "c": 22.3}, "sites": [["K", "9d", 0.5, 0, 0.5], ["Bi", "9e", 0.5, 0, 0], ["Zr", "3a", 0, 0, 0], ["S", "6c", 0, 0, 0.2616], ["S", "18h", 0.1547, 0.8453, 0.0659]], "relaxed_in": "r²SCAN+rVV10", "starting_structure": "a calculated one from the Alexandria database"}, "ground_state": {"method": "r²SCAN+rVV10", "program": "dft", "energy_above_hull_meV_per_atom": 2, "band_gap_eV": 2.19, "band_gap_with_spin_orbit_eV": 1.61, "magnetic_order": "none"}, "run_times": {"this_property": ["HSE06 single point with band energies (15 atoms, 25 k-points, bands at 4 k-points): 31 s on 16 vCPUs (Intel Xeon).", "HSE06 single point (15 atoms, 2×2×2 k-mesh): 12 s on 16 vCPUs (Intel Xeon).", "HSE06+SOC single point (15 atoms, 2×2×2 k-mesh): 46 s on 16 vCPUs (Intel Xeon).", "Together these used 24 vCPU-minutes."]}}